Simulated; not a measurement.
{"formula": "Ni4Pd5Ag", "space_group": "P4/mmm", "property": "plasma frequency and Fermi velocity", "method": {"name": "r²SCAN", "program": "The DFT code and BoltzTraP2 26.3.1", "known_error": "In our tests on 28 metals, its plasma frequencies missed the measured ones by 13% in the median and were mostly too high, most of all in the magnets Fe and FeSn, at 1.7 and 2.6 times the measured."}, "notes": ["BoltzTraP2 interpolated the bands from 420 irreducible k-points. The sums over the Fermi surface are at 300 K, without spin–orbit coupling. The plasma frequency is Drude's, unscreened. All electrons are taken to have one mean free path λ, which isn't calculated. Correlations that make electrons heavier are left out.", "These are the figures of the magnetic order that is given, and can change much with that order.", "The remaining notes are on the crystal's structure and ground state.", "r²SCAN can give a metal moments that are too large, or that the real one lacks, and can choose the wrong order."], "caution": "The crystal's structure or ground state is in some doubt; see the notes after the results.", "structure": {"cell": {"a": 2.73, "c": 18.162}, "sites": [["Ni", "2g", 0, 0, 0.0959], ["Ni", "2g", 0, 0, 0.2886], ["Pd", "1c", 0.5, 0.5, 0], ["Pd", "2h", 0.5, 0.5, 0.1927], ["Pd", "2h", 0.5, 0.5, 0.3829], ["Ag", "1b", 0, 0, 0.5]], "relaxed_in": "r²SCAN", "starting_structure": "a calculated one from the Alexandria database"}, "values": {"plasma_frequency_eV": 5.94, "rms_fermi_velocity_1e5_m_per_s": 4.14, "resistivity_times_mean_free_path_1e-16_ohm_m2": 8.09, "lowest_plasma_frequency_eV": 5.31, "highest_plasma_frequency_eV": 6.24, "resistivity_times_mean_free_path_along_best_axis_1e-16_ohm_m2": 6.68, "resistivity_times_mean_free_path_along_worst_axis_1e-16_ohm_m2": 14.1, "spin_polarisation_of_current_percent": 47}, "ground_state": {"method": "r²SCAN", "program": "dft", "energy_above_hull_meV_per_atom": 48, "magnetic_order": "ferromagnetic", "kind_of_order_is_decided_in_this_method": false}, "notes_on_the_results": {"notes": ["The plasma frequency is 6.24 eV in the ab plane and 5.31 along c, with a root mean square of 5.94.", "The resistivity times λ is 6.68 × 10⁻¹⁶ Ω m² in the ab plane and 14.1 along c, with a harmonic mean of 8.09.", "The mean plasma frequency is 5.09 eV for the majority spin and 3.07 eV for the minority spin, which add in squares. In these sums the two spins have 0.15 and 0.92 states per eV and atom, with root-mean-square velocities of 9.58 and 2.30 × 10⁵ m/s. With one relaxation time, the current's spin polarisation is 47%, in favour of the majority spin.", "The remaining notes are on the crystal's structure and ground state.", "The magnetic order is undecided, since the lowest states are too close to rank with confidence."]}, "run_times": {"this_property": ["r²SCAN single point with band energies, 6 runs (10 atoms, 1,024 k-points, spin-polarised): from 27 s (bands at 77 k-points) to 52 s (bands at 320 k-points) on 16 vCPUs (AMD EPYC), summing to 3.9 min.", "BoltzTraP2, band interpolation and Boltzmann transport, 3 runs (10 atoms, 35 bands): from 48 s (420 irreducible k-points) to 59 s (77 irreducible k-points) on 4 vCPUs (AMD EPYC), summing to 2.6 min.", "Together these used 73 vCPU-minutes."]}}